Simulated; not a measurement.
{"formula": "Ba2NpO2(PO4)2", "space_group": "C2/m", "property": "electric field gradients and quadrupole couplings", "method": {"name": "r²SCAN+U (U = 1 eV on Np)", "program": "dft", "known_error": "In our tests on 74 crystals, none a known magnet or with a U, 83 quadrupole couplings lay typically 10% from the measured ones, but small ones can be far off, and in four salts with nearly degenerate d orbitals Fe's Mössbauer splittings were mostly 1.6 to 3 times too large."}, "notes": ["The gradients are for atoms at rest. Vzz is the tensor's principal value of largest size. A coupling is the size of eQVzz/h, for the isotope's tabulated quadrupole moment Q (Stone, IAEA, INDC(NDS)-0833, 2021). A site's number counts its element's sites in the structure's order.", "Spin–orbit coupling is left out, which can move the gradients at and beside Np. In our tests it moved some heavy elements' by next to nothing, and Bi's in Bi₂Se₃ by over half.", "The gradients are those of the magnetic state, whose order, uneven filling of the orbitals or slight distortion can give a site a gradient or an asymmetry that the structure's symmetry forbids. Where it makes a site's atoms differ, the largest is given. An NQR line leaves out the hyperfine field of that order, which would split it.", "The remaining notes are on the crystal's structure and ground state.", "The ground state's moments on neptunium are the spins alone, without the orbital moments that spin–orbit coupling brings. The real moments on neptunium, and their order, may be quite different, or they may vanish.", "With spin–orbit coupling a gap in r²SCAN+U is usually too narrow, so it needn't be nearer the real one than the gap without.", "r²SCAN+U can choose the wrong magnetic order, or give one to a crystal that really has none."], "caution": "Some of these results are doubtful; see the notes after them.", "values": {"sites": {"Ba": {"Vzz_1e21_V_per_m2": 7.69, "asymmetry": 0.19, "isotope": "137Ba", "quadrupole_coupling_size_MHz": 43.9, "highest_NQR_line_MHz": 22.1}, "Np": {"Vzz_1e21_V_per_m2": null}, "P": {"Vzz_1e21_V_per_m2": -2.91, "asymmetry": 0.83}, "O1": {"Vzz_1e21_V_per_m2": 2.36, "asymmetry": 0.12, "Vzz_axis": "towards a neighbouring Np", "isotope": "17O", "quadrupole_coupling_size_MHz": 1.46, "highest_NQR_line_MHz": 0.437}, "O2": {"Vzz_1e21_V_per_m2": 7.12, "asymmetry": 0.16, "Vzz_axis": "towards a neighbouring P", "isotope": "17O", "quadrupole_coupling_size_MHz": 4.41, "highest_NQR_line_MHz": 1.32}, "O3": {"Vzz_1e21_V_per_m2": 7.56, "asymmetry": 0.2, "Vzz_axis": "towards a neighbouring P", "isotope": "17O", "quadrupole_coupling_size_MHz": 4.68, "highest_NQR_line_MHz": 1.39}, "O4": {"Vzz_1e21_V_per_m2": 7.57, "asymmetry": 0.23, "Vzz_axis": "towards a neighbouring P", "isotope": "17O", "quadrupole_coupling_size_MHz": 4.69, "highest_NQR_line_MHz": 1.39}}}, "structure": {"cell": {"a": 12.571, "b": 5.465, "c": 6.999, "beta": 103.02}, "sites": [["Ba", "4i", 0.3373, 0, 0.2927], ["Np", "2a", 0, 0, 0], ["P", "4i", 0.3525, 0, 0.7758], ["O", "4i", 0.0291, 0, 0.7649], ["O", "4i", 0.2431, 0, 0.629], ["O", "4i", 0.4482, 0, 0.6774], ["O", "8j", 0.1411, 0.2738, 0.084]], "relaxed_in": "r²SCAN+U (U = 1 eV on Np)", "starting_structure": "a guess, made by putting other elements into another crystal's structure, and relaxing or resizing it with learned potentials"}, "ground_state": {"method": "r²SCAN+U", "program": "dft", "energy_above_hull_meV_per_atom": 0, "magnetic_order": "ferromagnetic", "kind_of_order_is_decided_in_this_method": false}, "notes_on_the_results": {"notes": ["In 10²¹ V/m², Vzz comes out as +109 (asymmetry 0.49) at Np. That isn't given as a value, since the f shell may be partly filled, and this calculation can't be relied on for which of its orbitals are filled.", "By Löwdin's projections, O2's p orbital along the axis of Vzz holds 1.57 electrons, and the two across it 1.75 each on average; O3's p orbital along the axis of Vzz holds 1.56 electrons, and the two across it 1.76 each on average; O4's p orbital along the axis of Vzz holds 1.54 electrons, and the two across it 1.74 each on average. These counts move charge from anions to cations, so they compare only between sites with like neighbours, and to about 0.03 electron. In our tests an imbalance of under 0.2 electron followed the gradient poorly.", "Where the asymmetry is near 1, Vzz's sign and axis say little.", "The remaining notes are on the crystal's structure and ground state.", "The magnetic order is undecided, since the lowest states are too close to rank with confidence.", "The gap depends on the order: in r²SCAN+U and on the same k-points, another state, with opposed spins and no net moment, has a gap that is 0.07 eV wider.", "The electrons with a U may settle in several states, and this is the lowest that a search found in this cell."]}, "run_times": {"this_property": ["r²SCAN+U single point with electric field gradients (15 atoms, 192 k-points, spin-polarised): 38 s on 16 vCPUs (Intel Xeon).", "r²SCAN+U single point (15 atoms, 192 k-points, spin-polarised): 29 s on 16 vCPUs (AMD EPYC).", "Together these used 18 vCPU-minutes."]}}